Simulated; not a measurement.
{"formula": "La2Sn0.7Zr1.3O7", "space_group": "Fd-3m", "property": "random alloy", "of": {"alloy": "La2(Sn1-xZrx)2O7", "x": 0.65}, "method": {"name": "r²SCAN on a special quasirandom cell of 110 atoms, at 0 K and without the entropy of mixing; the gap is HSE06's without spin–orbit coupling, self-consistent on one k-point, plus what a dense mesh adds in the end members, and with degenerate band edges averaged", "program": "The DFT code, and icet 4.0 for the arrangement", "known_error": "In our tests on seven alloys with a gap and no moments, whose interaction parameters were between 0 and 0.25 eV, those lay 0.03 eV from measured or fitted values on average, usually above."}, "notes": ["In our tests two codes' mixing energies differed by up to 1.3 meV per atom, which here would be 0.03 eV in the interaction parameter.", "The distances are means over each shared site's 6 nearest atoms."], "structure": {"origin_choice": 2, "cell": {"a": 10.786}, "sites": [["La", "16c", 0, 0, 0], [{"Sn": 0.35, "Zr": 0.65}, "16d", 0.5, 0.5, 0.5], ["O", "8a", 0.125, 0.125, 0.125], ["O", "48f", 0.4193, 0.125, 0.125]], "relaxed_in": "r²SCAN", "starting_structure": "one between the relaxed La2Sn2O7 and La2Zr2O7, both begun in the structure of La2Sn2O7, which is a calculated one from the Materials Project"}, "values": {"band_gap_eV": null, "end_members_gaps_in_this_structure_eV": {"La2Sn2O7": 4.4, "La2Zr2O7": 5.6}, "mixing_energy_meV_per_atom": 1.5, "interaction_parameter_eV_per_shared_site": 0.037, "formation_energy_eV_per_atom": -3.453, "density_g_per_cm3": 6.26, "volume_Å3_per_atom": 14.26, "volume_above_vegards_law_percent": 0.1, "mean_nearest_neighbour_distances_Å": {"Sn–O": 2.08, "Zr–O": 2.11}}, "ground_state": {"method": "r²SCAN", "program": "dft", "energy_above_hull_meV_per_atom": 2}, "notes_on_the_results": {"notes": ["Its gap in HSE06 has no value. Taken as they stand, this cell's levels give 5.56 eV, but that is 0.4 eV above the line between the end members' gaps, and so small a cell probably lacks the clusters that would narrow it.", "The structure is the supercell's average, in La2Sn2O7's symmetry, and the atoms lie up to 0.04 Å from its sites. A learned potential took the relaxation's first steps, and DFT finished it.", "The formation energy is relative to double hcp La, grey Sn, ω-Zr (lower in r²SCAN than its usual form) and O₂ molecules."]}, "run_times": {"this_property": ["r²SCAN single point, 3 runs (22 atoms): from 4 s (3×3×3 k-mesh) to 11 s (5×5×5 k-mesh) on 4 vCPUs, summing to 21 s.", "r²SCAN relaxation (22 atoms, 3×3×3 k-mesh, 5 steps): 12 s on 4 vCPUs (Intel Xeon Platinum 8488C).", "r²SCAN single point with band energies, 2 runs (22 atoms, 3×3×3 k-mesh): 5 s (bands at 2 k-points) and 10 s (bands at 20 k-points) on 4 vCPUs (AMD EPYC).", "r²SCAN+SOC single point with band energies (22 atoms, 3×3×3 k-mesh, bands at 5 k-points): 9 s on 16 vCPUs (AMD EPYC).", "The learned potential PET-MAD, first guess at the structure, which DFT may not use (22 atoms): 13 s on 4 vCPUs (AMD EPYC).", "r²SCAN single point, 5 runs (22 atoms): from 14 s (5×5×5 k-mesh) to 28 s (40 k-points) on 4 vCPUs, summing to 1.7 min.", "r²SCAN relaxation, 2 runs (22 atoms, 5 steps): 12 s (16 k-points) and 17 s (3×3×3 k-mesh) on 4 vCPUs (Intel Xeon).", "r²SCAN relaxation (110 atoms, 2×2×2 k-mesh, 5 steps): 1.8 min on 16 vCPUs (Intel Xeon).", "r²SCAN single point with band energies, 4 runs (22 atoms): from 9 s (3×3×3 k-mesh, bands at 5 k-points) to 19 s (3×3×3 k-mesh, bands at 20 k-points) on 4 vCPUs (Intel Xeon), summing to 52 s.", "r²SCAN single point with band energies (110 atoms, 1 k-point, bands at 4 k-points): 34 s on 16 vCPUs (Intel Xeon).", "The learned potential PET-MAD, relaxations of the shaken end members, with the choice of their supercell (110 atoms): 49 s on 4 vCPUs (AMD EPYC).", "HSE06 single point with band energies, 4 runs (22 atoms, bands at 2 k-points): from 12 s (16 k-points) to 47 s (5 k-points) on 16 vCPUs (Intel Xeon), summing to 2.0 min.", "icet and the learned potential PET-MAD, search for a special quasirandom structure, and its relaxation to start DFT from (110 atoms): 30 s on 4 vCPUs (Intel Xeon).", "r²SCAN+SOC single point with band energies, 2 runs (22 atoms, 5 k-points, bands at 2 k-points): 33 to 34 s each on 4 vCPUs (Intel Xeon).", "HSE06 single point with unfolded bands (110 atoms, 1 k-point, bands at 2 k-points): 9.7 min on 16 vCPUs (AMD EPYC).", "Together these used 4.2 vCPU-hours.", "Of these, the runs added for a random alloy's supercell (methods run: r²SCAN, a learned potential, HSE06, r²SCAN+SOC) used 4.2 vCPU-hours.", "A calculation may also rest on runs that weren't added for it.", "Its runs, timed or not, include those on its pure end members."]}}